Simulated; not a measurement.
{"formula": "Ca2TiSiO6", "space_group": "Fm-3m", "property": "spin–orbit splittings at the band edges", "method": {"name": "r²SCAN with spin–orbit coupling", "program": "dft", "known_error": "In our tests on 11 semiconductors with no atom heavier than tellurium, r²SCAN's split-off energies were typically 5% under the measured ones (in Carrier and Wei, arXiv:cond-mat/0403409), while its gaps are usually too narrow, and its spin splittings have had only one test against measurement (Sakano et al., arXiv:1205.3005)."}, "notes": ["The bands, and so the gap, were made self-consistent with spin–orbit coupling, with no atom moved.", "The crystal has an inversion, which with time reversal keeps every level twofold, so no band's spins are split.", "The remaining notes are on the crystal's structure and ground state.", "The measured crystal that matches it was made under high pressure, and may be only metastable at normal pressure.", "The gap in r²SCAN is typically 20 to 30% too narrow, by our tests."], "values": {"r²SCAN_gap_without_the_coupling_eV": 2.88, "r²SCAN_gap_with_the_coupling_eV": 2.86, "valence_top_at": "Γ", "conduction_bottom_at": "Γ", "valence_split_off_energy_eV": 0.019, "valence_spin_splitting_meV": 0, "valence_spin_splitting_coefficient_α_eV_Å": 0, "conduction_split_off_energy_eV": 0.029, "conduction_spin_splitting_meV": 0, "conduction_spin_splitting_coefficient_α_eV_Å": 0}, "structure": {"cell": {"a": 7.413}, "sites": [["Ca", "8c", 0.25, 0.25, 0.25], ["Ti", "4a", 0, 0, 0], ["Si", "4b", 0.5, 0.5, 0.5], ["O", "24e", 0.2605, 0, 0]], "relaxed_in": "r²SCAN", "starting_structure": "a measured one from the Crystallography Open Database"}, "ground_state": {"method": "r²SCAN", "program": "dft", "energy_above_hull_meV_per_atom": 82, "magnetic_order": "none"}, "notes_on_the_results": {"notes": ["Without the coupling, the valence edge at Γ is a threefold level. With it, the edge there is fourfold, counting spins, and a twofold level lies 19 meV lower, which is the split-off energy.", "Without the coupling, the conduction edge at Γ is a threefold level. With it, the edge there is fourfold, counting spins, and a twofold level lies 29 meV higher, which is the split-off energy."]}, "run_times": {"this_property": ["r²SCAN+SOC single point with band energies (10 atoms, 5×5×5 k-mesh, with a search for the band edges): 8 s on 16 vCPUs (AMD EPYC)."]}}